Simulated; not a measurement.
{"formula": "CaVF4", "space_group": "C2/c", "property": "phonon spectrum", "method": {"name": "harmonic phonons by finite displacements in r²SCAN+U", "program": "The DFT code for the forces and phonopy 4.13 for the interpolation, with our own scripts for the force constants and sums", "known_error": "In our tests of r²SCAN on magnetic insulators, mostly with a U, the highest optical frequency at Γ, without any longitudinal shift, was typically 1% from the measured one and at worst 35% (17 crystals), and the entropy, which lacks the spins' part, up to 22% too low (4)."}, "notes": ["The force constants are from frozen waves at 6 distinct wavevectors, on a superlattice that is at least 10 Å across.", "The LO–TO splitting is from Born charges and ε∞ found by perturbation theory with PBEsol+U, on the crystal as relaxed in PBEsol+U, with a U of 2.4 eV on V, so the longitudinal modes and the highest frequency are less sure than the rest.", "The optical frequencies at Γ are without the shift of the longitudinal modes.", "The sums over the modes are given whether or not the crystal survives to each temperature, and leave out anharmonicity, thermal expansion and the spins' part.", "An instability between the calculated wavevectors could be missed, as could a weak one to a uniform strain.", "The Debye temperature is that of a Debye spectrum with the same mean frequency, and can lie far from the usual one, which rests on the sound waves.", "The dispersion's lines are in the reciprocal axes of the conventional cell, and run from Γ up to the wave that doubles the primitive cell. A point with * is interpolated, which is least sure for the lowest branches, and can make a real mode imaginary. At ζ = 0 the longitudinal modes have their shift for that direction.", "Wavevectors q are in the reciprocal axes of the conventional cell.", "The remaining notes are on the crystal's structure and ground state.", "In our tests on five chlorides and bromides, the gap in r²SCAN with a U was up to 1.5 eV too narrow. We have tested no fluoride, whose gap may be several eV too narrow.", "r²SCAN+U can choose the wrong magnetic order, or give one to a crystal that really has none."], "caution": "The crystal's structure or ground state is in some doubt; see the notes after the results.", "values": {"has_imaginary_modes": false, "highest_frequency_cm-1": 585, "optical_frequencies_at_gamma_cm-1": [106, 111, 115, 122, 158, 166, 169, 182, 202, 213, 214, 229, 232, 233, 246, 248, 265, 266, 276, 285, 287, 301, 316, 337, 346, 355, 360, 370, 398, 484, 488, 511, 517], "highest_longitudinal_frequency_at_gamma_cm-1": 573, "frequencies_at_zone_boundary_cm-1": {"q = (1, 0, 0)": [69, 77, 89, 91, 120, 120, 162, 166, 171, 171, 176, 186, 190, 207, 215, 217, 220, 248, 248, 261, 285, 294, 298, 306, 308, 334, 352, 352, 359, 371, 380, 387, 465, 503, 530, 584], "q = (0, 0, 1/2)": [89, 89, 105, 105, 122, 122, 161, 161, 181, 181, 187, 187, 212, 212, 222, 222, 243, 243, 255, 255, 276, 276, 285, 285, 315, 315, 338, 338, 358, 358, 431, 431, 485, 485, 518, 518], "q = (1/2, 1/2, 0)": [91, 103, 106, 118, 124, 135, 156, 162, 164, 168, 189, 207, 217, 220, 225, 229, 246, 248, 249, 256, 267, 270, 289, 302, 309, 312, 326, 345, 352, 362, 390, 416, 472, 504, 516, 555], "q = (1, 0, 1/2)": [95, 95, 108, 108, 125, 125, 145, 145, 183, 183, 200, 200, 225, 225, 233, 233, 250, 250, 258, 258, 272, 272, 290, 290, 321, 321, 343, 343, 355, 355, 382, 382, 468, 468, 556, 556], "q = (1/2, 1/2, 1/2)": [108, 112, 117, 131, 134, 145, 148, 151, 155, 171, 189, 210, 217, 220, 226, 232, 251, 260, 262, 268, 280, 290, 299, 301, 303, 321, 330, 344, 349, 356, 376, 392, 467, 486, 518, 548]}, "dispersion_cm-1": {"(ζ, 0, 0)": {"ζ = 0": [0, 0, 0, 106, 115, 118, 122, 158, 166, 169, 182, 212, 213, 214, 232, 233, 234, 246, 254, 265, 266, 276, 287, 301, 309, 337, 346, 349, 360, 370, 375, 398, 484, 511, 517, 567], "ζ = 1/2*": [50, 51, 82, 102, 115, 119, 145, 147, 165, 169, 179, 196, 198, 219, 222, 227, 234, 243, 244, 271, 279, 287, 298, 301, 303, 331, 348, 356, 364, 366, 375, 394, 473, 509, 523, 577], "ζ = 1": [69, 77, 89, 91, 120, 120, 162, 166, 171, 171, 176, 186, 190, 207, 215, 217, 220, 248, 248, 261, 285, 294, 298, 306, 308, 334, 352, 352, 359, 371, 380, 387, 465, 503, 530, 584]}, "(0, ζ, 0)": {"ζ = 0": [0, 0, 0, 106, 111, 115, 124, 158, 166, 169, 183, 202, 214, 228, 229, 232, 233, 248, 265, 265, 266, 276, 285, 287, 316, 337, 346, 349, 355, 370, 378, 407, 488, 511, 517, 544], "ζ = 1/2*": [78, 98, 115, 130, 136, 138, 148, 156, 157, 178, 180, 206, 208, 231, 236, 237, 240, 242, 244, 254, 267, 267, 283, 306, 311, 323, 325, 348, 349, 371, 374, 420, 464, 506, 532, 545], "ζ = 1": [69, 77, 89, 91, 120, 120, 162, 166, 171, 171, 176, 186, 190, 207, 215, 217, 220, 248, 248, 261, 285, 294, 298, 306, 308, 334, 352, 352, 359, 371, 380, 387, 465, 503, 530, 584]}, "(0, 0, ζ)": {"ζ = 0": [0, 0, 0, 106, 115, 119, 122, 165, 166, 169, 182, 203, 213, 214, 232, 232, 233, 246, 249, 265, 266, 276, 287, 289, 301, 337, 346, 355, 360, 370, 398, 461, 484, 489, 511, 517], "ζ = 1/4*": [54, 56, 92, 105, 110, 130, 131, 162, 170, 182, 195, 198, 207, 212, 214, 225, 239, 243, 260, 261, 265, 276, 285, 292, 303, 337, 338, 351, 352, 368, 406, 453, 484, 487, 514, 518], "ζ = 1/2": [89, 89, 105, 105, 122, 122, 161, 161, 181, 181, 187, 187, 212, 212, 222, 222, 243, 243, 255, 255, 276, 276, 285, 285, 315, 315, 338, 338, 358, 358, 431, 431, 485, 485, 518, 518]}}, "density_of_states": {"bin_width_cm-1": 40, "percent_of_modes": [0, 2, 9, 11, 10, 13, 13, 11, 11, 6, 2, 3, 4, 4, 1]}, "mean_frequency_cm-1": 266, "mean_frequency_by_element_cm-1": {"Ca": 231, "V": 239, "F": 282}, "debye_temperature_of_the_mean_frequency_K": 511, "widest_gap_cm-1": 0, "zero_point_energy_meV_per_atom": 49.5, "vibrational_free_energy_meV_per_atom": {"50 K": 49, "100 K": 48, "200 K": 37, "298 K": 17, "600 K": -84, "1000 K": -275}, "vibrational_entropy_J_per_K_mol_atoms": {"50 K": 1.2, "100 K": 5.5, "200 K": 15.4, "298 K": 23.4, "600 K": 39.4, "1000 K": 51.9}, "isochoric_heat_capacity_J_per_K_mol_atoms": {"50 K": 3.1, "100 K": 10.1, "200 K": 18.3, "298 K": 21.4, "600 K": 24.0, "1000 K": 24.6}, "isochoric_specific_heat_at_298_K_J_per_g_K": 0.769, "mean_on_site_force_constant_N_per_m": {"Ca": 145, "V": 220, "F": 106}, "rms_displacement_along_one_axis_at_298_K_Å": {"Ca": 0.082, "V": 0.078, "F": 0.106}, "rms_displacement_along_one_axis_at_0_K_Å": {"Ca": 0.047, "V": 0.043, "F": 0.063}, "rms_displacement_by_axis_at_298_K_Å": {"Ca": {"a": 0.085, "b": 0.079, "c": 0.081}, "V": {"a": 0.073, "b": 0.081, "c": 0.079}, "F": {"a": 0.102, "b": 0.107, "c": 0.103}}}, "structure": {"cell": {"a": 11.661, "b": 5.317, "c": 5.365, "beta": 113.18}, "sites": [["Ca", "4e", 0, 0.2459, 0.25], ["V", "4c", 0.25, 0.25, 0], ["F", "8f", 0.1093, 0.4477, 0.0289], ["F", "8f", 0.1443, 0.0331, 0.6425]], "relaxed_in": "r²SCAN+U (U = 1 eV on V)", "starting_structure": "a calculated one from the Alexandria database"}, "ground_state": {"method": "r²SCAN+U", "program": "dft", "energy_above_hull_meV_per_atom": 70, "magnetic_order": "ferromagnetic", "kind_of_order_is_decided_in_this_method": false}, "notes_on_the_results": {"notes": ["The zone's boundary is listed only where a wave doubles the cell. The softest mode there has 88% of its kinetic energy on F and 12% on Ca. F moves furthest.", "The spectrum has no gap wider than 6 cm⁻¹.", "The forces are those of its calculated ferromagnetic order at 0 K.", "The remaining notes are on the crystal's structure and ground state.", "The magnetic order is undecided, since the lowest states are too close to rank with confidence.", "The gap depends on the order: in r²SCAN+U and on the same k-points, another state, with opposed spins and no net moment, has a gap that is 0.17 eV wider."]}, "run_times": {"this_property": ["r²SCAN+U single point, 91 runs (spin-polarised): from 20 s (12 atoms, 192 k-points) to 2.1 min (24 atoms, 96 k-points) on 16 vCPUs, summing to 97 min.", "PBEsol+U single point, 2 runs (12 atoms, spin-polarised): 19 s (60 k-points) and 51 s (245 k-points) on 4 vCPUs (Intel Xeon).", "PBEsol+U relaxation (12 atoms, 60 k-points, spin-polarised, 5 steps): 34 s on 4 vCPUs (Intel Xeon).", "PBEsol+U single point with band energies (12 atoms, 245 k-points, bands at 132 k-points, spin-polarised): 20 s on 16 vCPUs (Intel Xeon).", "PBEsol+U single point with band energies (12 atoms, 245 k-points, bands at 10 k-points, spin-polarised): 50 s on 4 vCPUs (Intel Xeon).", "PBEsol+U DFPT permittivity and Born charges with their ground state (12 atoms, 96 k-points, further k-points of its own for the field's response, spin-polarised): 35 s on 16 vCPUs (Intel Xeon).", "phonopy, phonon spectrum and thermal properties from given force constants (12 atoms): 6 s on 4 vCPUs (AMD EPYC).", "phonopy, phonon density of states from given force constants (12 atoms): 4 s on 4 vCPUs (AMD EPYC).", "phonopy, phonon dispersion from given force constants (12 atoms): 2 s on 4 vCPUs (AMD EPYC).", "Together these used 26 vCPU-hours."]}}